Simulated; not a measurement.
{"formula": "Sr2NbVO6", "space_group": "I4/m", "property": "band gap and magnetic moments under pressure", "method": {"name": "r²SCAN+U (U = 1 eV on V), from cells of slightly less and more volume with the shape and atoms relaxed, at 0 K", "program": "dft", "known_error": "In our tests of r²SCAN on nine mostly stiff crystals without moments, the gap's dE/d ln V was on average 1.0 eV from the measured one and its dE/dP 7 meV per GPa, though a soft crystal's error per GPa can be many times that, and those tests say nothing of a magnet's slopes."}, "notes": ["The remaining notes are on the crystal's structure and ground state.", "In our tests on oxides, the gap in r²SCAN with a U missed measured ones by 0.5 eV on average, and was about as often too wide as too narrow.", "r²SCAN+U can choose the wrong magnetic order, or give one to a crystal that really has none.", "With a U, an order of the d orbitals can distort a crystal far more than it really does."], "caution": "The crystal's structure or ground state is in some doubt; see the notes after the results.", "values": {"gap_slope_with_pressure_meV_per_GPa": -15.6, "gap_slope_with_log_volume_eV": 2.66, "least_direct_gap_slope_with_log_volume_eV": 2.01, "log_moment_slope_with_log_volume": 0.37, "hydrostatic_bulk_modulus_GPa": 170}, "structure": {"cell": {"a": 5.546, "c": 8.082}, "sites": [["Sr", "4d", 0, 0.5, 0.25], ["Nb", "2a", 0, 0, 0], ["V", "2b", 0, 0, 0.5], ["O", "4e", 0, 0, 0.2454], ["O", "8h", 0.2149, 0.2863, 0]], "relaxed_in": "r²SCAN+U (U = 1 eV on V)", "starting_structure": "a calculated one from the Alexandria database"}, "ground_state": {"method": "r²SCAN+U", "program": "dft", "energy_above_hull_meV_per_atom": 0, "band_gap_eV": 0.53, "magnetic_order": "antiferromagnetic"}, "notes_on_the_results": {"notes": ["With 2% less and more volume (steps of 0.02 in ln V), and the shape and atoms relaxed, in the same magnetic order, the pressure changes by +3.56 and −3.26 GPa, which is a bulk modulus of 170 GPa. Each 1% of volume changes a by 0.35% and c by 0.31%.", "The r²SCAN+U gap changes by −54 meV when squeezed and by +53 meV when stretched, so dE/d ln V is 2.66 eV and dE/dP is −15.6 meV per GPa.", "The least direct gap changes by −40 meV when squeezed and by +40 meV when stretched, so its dE/d ln V is 2.01 eV and its dE/dP is −11.8 meV per GPa.", "The integral of the spin density's size, which is 0.20 μB per atom, changes by −0.75% when squeezed and by +0.73% when stretched, so d ln m/d ln V is 0.37.", "The remaining notes are on the crystal's structure and ground state.", "The crystal's relaxation began in space group C2/m with 10 atoms in the primitive cell, and ended within 0.03 Å of the higher symmetry of space group I4/m.", "Against the structure on which the magnetic orders were first compared, the lowest one's relaxation strains the crystal by up to 1.7% and shifts atoms by up to 0.21 Å."]}, "run_times": {"this_property": ["r²SCAN+U relaxation in a fixed cell, 11 runs (20 atoms, 150 k-points, spin-polarised): from 29 s (1 step) to 2.0 min (5 steps) on 16 vCPUs (AMD EPYC), summing to 14 min.", "r²SCAN+U single point with band energies, 3 runs (20 atoms, 150 k-points, bands at 67 k-points, spin-polarised): 34 to 38 s each on 16 vCPUs (AMD EPYC), summing to 1.8 min.", "Together these used 4.1 vCPU-hours."]}}